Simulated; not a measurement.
{"formula": "ScVO4", "space_group": "C2/m", "property": "refractive index and optical absorption", "method": {"name": "r²SCAN by independent particles, moved to HSE06's gap, without excitons, local fields, phonons or spin–orbit coupling", "program": "dft", "known_error": "In our tests on 54 crystals with direct gaps over 1.2 eV, it missed the refractive index measured below the gap by 3% on average, while Abbe numbers were about a quarter too high, and absorption near the edge was often only half the measured."}, "notes": ["The onsets share the error of HSE06's gap. In our tests on 25 oxides of early transition metals to which it gave 2 to 4 eV, HSE06 missed the measured gap, mostly an edge of absorption, by 0.4 eV on average, and was usually too wide.", "Coordinates of k are in the reciprocal axes of the conventional cell.", "The remaining notes are on the crystal's structure and ground state.", "In our tests on thirteen oxides of pentavalent V, the gap in r²SCAN was from 13% narrower than the measured one to 30% wider, and more often wider."], "values": {"refractive_index_at_long_wavelengths": 2.18, "electronic_permittivity": 4.75, "refractive_index_at_589_nm": 2.28, "refractive_index_at_589_nm_by_polarisation": {"at 21° from c": 2.15, "at 37° from a": 2.31, "along b": 2.36}, "birefringence_at_long_wavelengths": 0.158, "birefringence_at_589_nm": 0.211, "abbe_number": 16, "onset_of_direct_absorption_at_1_per_μm_eV": 3.96, "onset_above_band_gap_eV": 0.13, "onset_of_direct_absorption_at_10_per_μm_eV": 4.04, "direct_absorption_at_589_nm_per_μm": 0, "efficiency_of_an_ideal_solar_cell_0.5_μm_thick_by_direct_absorption_percent": 0.0}, "structure": {"cell": {"a": 12.41, "b": 3.727, "c": 6.857, "beta": 106.18}, "sites": [["Sc", "4i", 0.2007, 0, 0.301], ["V", "4i", 0.1008, 0, 0.7363], ["O", "4i", 0.0404, 0, 0.3367], ["O", "4i", 0.1392, 0, 0.9871], ["O", "4i", 0.2408, 0, 0.6367], ["O", "4i", 0.3753, 0, 0.2975]], "relaxed_in": "r²SCAN", "starting_structure": "a calculated one from the Open Quantum Materials Database"}, "ground_state": {"method": "r²SCAN", "program": "dft", "energy_above_hull_meV_per_atom": 88, "magnetic_order": "none"}, "notes_on_the_results": {"notes": ["Every transition is moved up by 1.16 eV, which makes the least direct gap 3.96 eV, as in HSE06. The band gap in HSE06 is 3.83 eV, and without phonons nothing is absorbed between the two.", "The transition across r²SCAN's least direct gap, at a point near k = (1, 0.29, 0), is weak: its Kane energy 2|p|²/m is 0.37 eV, as a mean over polarisations. The first transition at that point whose mean Kane energy is 1 eV or more lies 2.82 eV higher. But absorption is strong just above that gap, so the transition across the least direct gap doesn't describe the edge.", "The polarisations' onsets lie close together: their spread, from where one reaches 1 per μm to where all do, is 0.04 eV.", "Up to 11 eV, the mean ε₂, smoothed by 0.1 eV, has 5 peaks, of which the lowest in energy and the most prominent are 5.9 at 4.7 eV, 6.0 at 5.3 eV, 5.8 at 7.2 eV and 4.7 at 10.2 eV.", "The remaining notes are on the crystal's structure and ground state.", "The crystal lies 88 meV per atom above another structure of this formula, a measured one (COD 4501809) in space group I4_1/amd."]}, "run_times": {"this_property": ["HSE06 single point with band energies (12 atoms, 72 k-points, bands at 6 k-points): 16 s on 16 vCPUs (AMD EPYC).", "r²SCAN single point with independent-particle optics (12 atoms, 108 k-points, 103 bands, k·p interpolation between the k-points): 45 s on 4 vCPUs (AMD EPYC).", "r²SCAN single point with independent-particle optics (12 atoms, 108 k-points, 1 k-point for the optics, 39 empty bands): 21 s on 4 vCPUs (AMD EPYC).", "Together these used 8.7 vCPU-minutes."]}}